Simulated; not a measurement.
{"formula": "Y2Mo3Si4", "space_group": "P2_1/c", "property": "core-level shift in X-ray photoemission", "of": {"line": "Y 3d", "reference": "yttrium, in space group 194"}, "method": {"name": "r²SCAN without spin–orbit coupling, with a core electron lifted to the Fermi level on one atom in a supercell of 72 atoms, and the valence electrons relaxed (ΔSCF). Our own script subtracts the reference crystal's result", "program": "VASP 6.6.1", "known_error": "In our tests on 43 lines of metals it missed the measured shifts by 0.3 eV on average, and Pd's and Pt's in intermetallics were about 0.6 too high."}, "notes": ["A positive shift is a higher binding energy than the reference's. The initial-state part is from the level's depth in the ground state, and the screening part is positive where the hole is screened less well than in the reference. Satellites, vibrations and surfaces are left out.", "The level's depth is from the crystal's own cell, and the screening part from two runs of the supercell with the same settings, with the hole and without. There the hole's atom is a species of its own, and the others may have softer PAW files.", "The reference was calculated at its measured structure.", "The remaining notes are on the crystal's structure and ground state.", "A real form can lie above another if it is made at high pressure or temperature. DFT can also misrank two forms, as r²SCAN puts rutile above anatase, and hcp Co above bcc."], "caution": "The crystal's structure or ground state is in some doubt; see the notes after the results.", "structure": {"cell": {"a": 6.848, "b": 6.913, "c": 6.737, "beta": 108.86}, "sites": [["Y", "4e", 0.3088, 0.17, 0.4374], ["Mo", "2a", 0, 0, 0], ["Mo", "4e", 0.2497, 0.6624, 0.2513], ["Si", "4e", 0.0056, 0.6313, 0.8727], ["Si", "4e", 0.4094, 0.5454, 0.6307]], "relaxed_in": "r²SCAN", "starting_structure": "a calculated one from the Materials Project"}, "values": {"binding_energy_from_the_fermi_level_eV": 155.31, "binding_energy_shift_eV": -0.49, "initial_state_part_eV": -0.98, "screening_part_eV": 0.48, "counted_from": "the Fermi level", "reference_counted_from": "the Fermi level"}, "ground_state": {"method": "r²SCAN", "program": "our DFT code", "energy_above_hull_meV_per_atom": 7, "magnetic_order": "none"}, "notes_on_the_results": {"notes": ["The remaining notes are on the crystal's structure and ground state.", "The crystal lies 7 meV per atom above another structure of this formula, one built by analogy with a form of Lu₂Mo₃Si₄, in space group Pnma."]}, "run_times": {"this_property": ["VASP, r²SCAN ground state with its core levels, 2 runs: 54 s (2 atoms, 3,888 k-points) and 8.9 min (18 atoms, 336 k-points) on 16 vCPUs.", "VASP, r²SCAN ΔSCF core-level binding energy from a ground state and a core-hole run, 2 runs: 9.4 min (36 atoms, 3×3×3 k-mesh) and 40 min (72 atoms, 24 k-points) on 16 vCPUs (AMD EPYC).", "Together these used 16 vCPU-hours.", "Its runs, timed or not, include those on its reference."]}}